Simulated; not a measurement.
{"material": "amorphous Y₀.₈Al₀.₂O₁.₅ on Ge", "family": "amorphous insulators on silicon, germanium and other cubic channels", "design": {"channel": "Ge", "host": "Y", "guest": "Al", "share": 0.2, "nitrogen": 0}, "what": "one cell of amorphous Y₀.₈Al₀.₂O₁.₅", "formula": "Al8Y32O60", "method": "Quenched from the melt with the learned potential PET-MAD, which also gave the vibrations, and relaxed with its cell in r²SCAN (our DFT code). The gap with vibrations is from one snapshot, so its difference from the gap at rest is noisy. A gap is at Γ. It passes over one filled level for every 20 anions, and up to as many empty ones that are spread over fewer than ten atoms. The optical permittivity is from r²SCAN in VASP.", "check_against_measurements": {"summary": "This method failed its check, against internal photoemission from one group on 12 channels and photoemission from seven groups on silicon. Between channels, a change in the insulator's conduction edge over the channel's valence edge was 0.68 eV off (root mean square), where 0.5 was allowed and predicting no change gives 0.70. A change of insulator was 0.69 eV off for electrons, against 0.64, and 0.87 for holes, against 0.92. Without silica, both were about twice as far off as predicting no change. Against internal photoemission, the conduction edges of insulators other than silica lay 0.5 eV too low on silicon, on average, and 0.5 eV too high on germanium. Barriers for holes were 0.7 eV too high on average, and Al₂O₃'s and HfO₂'s on silicon 0.9 to 2.3 eV too high. Nine of the alloy channels weren't compared, SiGe among them. The channel's gap, which the barrier for electrons subtracts, is unchecked, as are the density, the permittivity and the bonds.", "properties": {}}, "caveats": ["By our own rule, a cell is partly crystallised if its cations' strongest Bragg peak is over half a perfect crystal's. Glassy ones have 0.15 to 0.4 of it, and some lie between.", "The hybrid's gaps of these glasses can miss those of real films by about 2 eV either way. Silica's is 9.9 eV against a measured 8.9 (Afanas'ev and Stesmans, 2000)."], "quench_ps": 13.8, "partly_crystallised": false, "density_g_cm3": 4.801, "optical_permittivity_zz": 3.647, "gap_ev": {"r2scan": 4.293, "hse06": 5.306, "dielectric_dependent_pbe0": 6.263, "dielectric_dependent_pbe0_with_vibrations": 6.192}, "cations": {"Al": {"anions_around": 4.0, "median_bond_angstrom": 1.763}, "Y": {"anions_around": 6.75, "median_bond_angstrom": 2.315}}, "largest_force_left_ev_angstrom": 0.042, "structure_from_learned_potential": {"lattice_angstrom": [[11.287, 0.0, 0.0], [0.0, 11.287, 0.0], [0.0, 0.0, 11.287]], "sites_fractional": [["Al", 0.4005, 0.9076, 0.9818], ["Y", 0.4038, 0.9432, 0.4316], ["Al", 0.0497, 0.5532, 0.7839], ["Y", 0.6063, 0.463, 0.6408], ["Y", 0.9141, 0.1988, 0.5742], ["O", 0.7465, 0.2848, 0.2158], ["O", 0.1188, 0.8698, 0.9869], ["Y", 0.309, 0.5712, 0.4966], ["O", 0.4631, 0.284, 0.9691], ["O", 0.4971, 0.5963, 0.5319], ["O", 0.0048, 0.0394, 0.2378], ["O", 0.1219, 0.6767, 0.8483], ["O", 0.9069, 0.6969, 0.0075], ["Y", 0.629, 0.3597, 0.0769], ["O", 0.3483, 0.9813, 0.1112], ["O", 0.5534, 0.9593, 0.3171], ["O", 0.0163, 0.292, 0.2166], ["O", 0.4813, 0.4958, 0.1112], ["Y", 0.3632, 0.177, 0.092], ["O", 0.5157, 0.7158, 0.2733], ["Y", 0.8875, 0.887, 0.3016], ["O", 0.056, 0.0657, 0.5116], ["Al", 0.1326, 0.767, 0.3493], ["O", 0.3898, 0.4983, 0.3158], ["Y", 0.7501, 0.6268, 0.8802], ["O", 0.53, 0.8272, 0.5571], ["Y", 0.917, 0.6345, 0.5442], ["Y", 0.9626, 0.9126, 0.5967], ["O", 0.2431, 0.8729, 0.3327], ["O", 0.9049, 0.0332, 0.9491], ["O", 0.0719, 0.5405, 0.6275], ["O", 0.9666, 0.2734, 0.97], ["O", 0.3413, 0.9918, 0.8629], ["Y", 0.6966, 0.0265, 0.9185], ["O", 0.8947, 0.7609, 0.7012], ["Y", 0.8334, 0.3348, 0.8379], ["Y", 0.0969, 0.1724, 0.3407], ["Y", 0.1606, 0.9539, 0.1471], ["O", 0.6098, 0.6763, 0.734], ["O", 0.7705, 0.1825, 0.438], ["Y", 0.6489, 0.1656, 0.6015], ["O", 0.8992, 0.5199, 0.811], ["O", 0.7698, 0.3155, 0.6489], ["O", 0.7628, 0.756, 0.2458], ["O", 0.5524, 0.932, 0.0057], ["Y", 0.3142, 0.5795, 0.8738], ["Y", 0.068, 0.455, 0.3278], ["Y", 0.4103, 0.2817, 0.4102], ["O", 0.7272, 0.2157, 0.9723], ["O", 0.7473, 0.8418, 0.8697], ["Y", 0.1534, 0.3512, 0.6555], ["O", 0.903, 0.5295, 0.3651], ["O", 0.2695, 0.1253, 0.4199], ["Y", 0.6493, 0.7004, 0.424], ["O", 0.4255, 0.4679, 0.7728], ["O", 0.9988, 0.249, 0.7369], ["O", 0.7904, 0.8241, 0.4871], ["O", 0.5816, 0.3429, 0.4818], ["O", 0.1721, 0.6186, 0.3701], ["Y", 0.6098, 0.8578, 0.1746], ["Y", 0.6467, 0.127, 0.2997], ["Y", 0.8413, 0.5921, 0.1738], ["O", 0.7575, 0.0085, 0.1869], ["O", 0.6613, 0.5245, 0.2893], ["O", 0.6478, 0.4258, 0.842], ["O", 0.2805, 0.3904, 0.513], ["Al", 0.5056, 0.3516, 0.8372], ["Y", 0.8815, 0.1696, 0.1148], ["Y", 0.4127, 0.0868, 0.7153], ["Y", 0.1111, 0.3618, 0.0527], ["O", 0.2925, 0.9548, 0.6072], ["O", 0.0389, 0.3111, 0.4709], ["O", 0.2325, 0.1734, 0.6789], ["O", 0.2624, 0.3292, 0.194], ["O", 0.1528, 0.4428, 0.8386], ["O", 0.247, 0.5331, 0.06], ["O", 0.4924, 0.2271, 0.2331], ["O", 0.818, 0.0339, 0.6417], ["O", 0.0246, 0.52, 0.1448], ["Y", 0.7523, 0.3905, 0.3956], ["Al", 0.3379, 0.464, 0.1674], ["Al", 0.4836, 0.7052, 0.6459], ["Y", 0.0983, 0.6776, 0.0543], ["O", 0.049, 0.7882, 0.2157], ["O", 0.7353, 0.5177, 0.0391], ["O", 0.4887, 0.1111, 0.5069], ["O", 0.3328, 0.694, 0.6852], ["O", 0.068, 0.9498, 0.7567], ["O", 0.5167, 0.2541, 0.7186], ["Y", 0.0654, 0.1196, 0.8713], ["Al", 0.5182, 0.5645, 0.2475], ["O", 0.6006, 0.0216, 0.7449], ["Al", 0.2054, 0.0758, 0.5595], ["Y", 0.9428, 0.8487, 0.8866], ["Y", 0.6981, 0.8608, 0.6762], ["Y", 0.2323, 0.844, 0.7877], ["O", 0.3517, 0.7651, 0.9378], ["O", 0.174, 0.1547, 0.0345], ["O", 0.0192, 0.7941, 0.4527], ["O", 0.7407, 0.5558, 0.5334]]}, "structure_after_r2scan": {"lattice_angstrom": [[11.391, 0.057, -0.074], [0.057, 11.476, 0.175], [-0.074, 0.175, 10.642]], "sites_fractional": [["Al", 0.4024, 0.9208, 0.0172], ["Y", 0.4066, 0.9553, 0.4173], ["Al", 0.0507, 0.5629, 0.7794], ["Y", 0.6173, 0.4711, 0.6182], ["Y", 0.9081, 0.1898, 0.5866], ["O", 0.7474, 0.2567, 0.1964], ["O", 0.1273, 0.8629, 0.9989], ["Y", 0.2911, 0.5612, 0.5535], ["O", 0.4099, 0.2491, 0.9087], ["O", 0.4808, 0.5984, 0.5437], ["O", 0.0071, 0.0344, 0.2618], ["O", 0.1166, 0.6847, 0.8433], ["O", 0.9172, 0.6864, 0.0049], ["Y", 0.6376, 0.3543, 0.0534], ["O", 0.3539, 0.9794, 0.1618], ["O", 0.5719, 0.9174, 0.3031], ["O", 0.0098, 0.2979, 0.2375], ["O", 0.4837, 0.4908, 0.0714], ["Y", 0.3585, 0.1665, 0.0863], ["O", 0.551, 0.6958, 0.2187], ["Y", 0.8914, 0.8787, 0.302], ["O", 0.0615, 0.063, 0.5284], ["Al", 0.1341, 0.759, 0.371], ["O", 0.4219, 0.482, 0.299], ["Y", 0.7684, 0.65, 0.8629], ["O", 0.5268, 0.8346, 0.5496], ["Y", 0.9036, 0.6275, 0.5511], ["Y", 0.9573, 0.9124, 0.6033], ["O", 0.2361, 0.871, 0.3645], ["O", 0.9147, 0.0344, 0.958], ["O", 0.0904, 0.5407, 0.6196], ["O", 0.973, 0.2592, 0.9852], ["O", 0.3136, 0.005, 0.9091], ["Y", 0.7138, 0.0488, 0.9057], ["O", 0.8679, 0.7772, 0.7205], ["Y", 0.8685, 0.356, 0.8443], ["Y", 0.1057, 0.1732, 0.3515], ["Y", 0.1634, 0.9491, 0.1705], ["O", 0.6023, 0.7029, 0.7552], ["O", 0.7688, 0.1705, 0.4357], ["Y", 0.6364, 0.181, 0.5928], ["O", 0.8928, 0.5463, 0.7513], ["O", 0.7696, 0.3247, 0.6491], ["O", 0.7806, 0.7422, 0.2394], ["O", 0.5436, 0.9848, 0.009], ["Y", 0.3933, 0.59, 0.8963], ["Y", 0.0819, 0.4542, 0.3616], ["Y", 0.4151, 0.2929, 0.3999], ["O", 0.7247, 0.2346, 0.9276], ["O", 0.7391, 0.8485, 0.9188], ["Y", 0.1492, 0.3454, 0.67], ["O", 0.902, 0.5141, 0.3782], ["O", 0.2782, 0.1251, 0.4362], ["Y", 0.6366, 0.7429, 0.4012], ["O", 0.311, 0.4492, 0.7509], ["O", 0.9998, 0.2395, 0.7479], ["O", 0.7853, 0.8587, 0.4822], ["O", 0.5964, 0.3531, 0.4606], ["O", 0.187, 0.6179, 0.3865], ["Y", 0.6448, 0.848, 0.1228], ["Y", 0.6387, 0.1044, 0.2857], ["Y", 0.8523, 0.5755, 0.1664], ["O", 0.7686, 0.9956, 0.1712], ["O", 0.6806, 0.4831, 0.2275], ["O", 0.5388, 0.4605, 0.8179], ["O", 0.2573, 0.3872, 0.4869], ["Al", 0.4311, 0.3553, 0.7881], ["Y", 0.8972, 0.1543, 0.1303], ["Y", 0.4068, 0.0983, 0.7629], ["Y", 0.1073, 0.3631, 0.0638], ["O", 0.3122, 0.963, 0.6344], ["O", 0.0346, 0.3019, 0.4907], ["O", 0.2234, 0.1674, 0.7074], ["O", 0.2734, 0.326, 0.1897], ["O", 0.0764, 0.433, 0.863], ["O", 0.2593, 0.5342, 0.0463], ["O", 0.5022, 0.2297, 0.2037], ["O", 0.816, 0.0331, 0.6815], ["O", 0.0397, 0.5192, 0.1602], ["Y", 0.7676, 0.362, 0.3668], ["Al", 0.3491, 0.456, 0.1559], ["Al", 0.4849, 0.7156, 0.6467], ["Y", 0.1139, 0.6706, 0.0582], ["O", 0.0563, 0.7833, 0.2258], ["O", 0.7727, 0.4862, 0.9856], ["O", 0.5173, 0.1148, 0.4496], ["O", 0.3461, 0.7012, 0.7141], ["O", 0.0713, 0.9437, 0.7642], ["O", 0.4745, 0.2704, 0.6622], ["Y", 0.0799, 0.1115, 0.8828], ["Al", 0.5408, 0.5474, 0.2183], ["O", 0.5892, 0.0373, 0.7368], ["Al", 0.2106, 0.0703, 0.581], ["Y", 0.946, 0.8557, 0.9041], ["Y", 0.6887, 0.8768, 0.6739], ["Y", 0.2376, 0.8432, 0.8095], ["O", 0.3779, 0.7776, 0.9665], ["O", 0.1634, 0.1386, 0.0785], ["O", 0.0131, 0.7803, 0.4713], ["O", 0.7211, 0.6022, 0.5249]]}, "run_times": ["r²SCAN and HSE06 on the channel's crystal in our DFT code (8 atoms): 44 s on 16 vCPUs (Intel Xeon).", "melt, quench and vibrations of the glass with PET-MAD, 6 runs (100 atoms): 1,628 to 1,835 s each on 4 vCPUs (AMD EPYC, Intel Xeon).", "r²SCAN relaxation of the glass in our DFT code, 6 runs (100 atoms): 88 to 340 s each on 16 vCPUs (AMD EPYC, Intel Xeon).", "levels of the glass in our DFT code, once with HSE06 and twice with dielectric-dependent PBE0, 6 runs (100 atoms): 212 to 380 s each on 16 vCPUs (AMD EPYC, Intel Xeon).", "melt and quench of the insulator on the channel with PET-MAD, 10 runs (229 atoms): 599 to 1,861 s each on 16 vCPUs (AMD EPYC, Intel Xeon).", "r²SCAN relaxation of the stack in our DFT code, 10 runs (229 atoms): 166 to 407 s each on 16 vCPUs (AMD EPYC, Intel Xeon)."]}